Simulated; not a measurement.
{"title": "A matched pair for the selective deposition of SiO₂: SiH₃(NiPr₂), with aniline as the inhibitor, on W(110) and on Si₃N₄", "precursor": "SiH₃(NiPr₂) [(diisopropylamino)silane]", "inhibitor": "aniline", "co-reactant": "H₂O [water]", "series": ["Selective deposition: each precursor, after aniline, on two surfaces. The first is bare W(110), and the second is amorphous Si₃N₄ with 4.3 NH₂ and 4.3 NH per nm²"], "method": "Plane-wave PAW DFT, on periodic slabs. Learned potentials quenched any glass and proposed the poses and paths, and r²SCAN+rVV10 refined the lowest, so it gives the structures, bond lengths and charges. The other functionals' energies are single points on those structures, with hybrids only where the slab has a gap. A lower pose or path may exist, and only a few sorts of first reaction were searched. On a layer those were up to three sorts at what is left of the surface, and one attack on the inhibitor.", "known_errors": "Such calculations failed our test of whether they predict a measured selectivity. A kinetic rule, which we fixed beforehand, turned their energies into a call of growth on one surface, on the other, or with no selectivity. It was right for 22 of 50 published cases (44%), where always saying “no selectivity” is right for 25. Of the 25 selective cases it got 6 and had 3 backwards, and it called 9 of the other 25 selective. Where all the functionals agreed it was right for 19 of 38. On 24 further cases it got 11, as does that same guess. This tests the slabs, the energies and that rule together, and says nothing of any one energy's accuracy. The simpler comparisons of rates that are given here weren't tested themselves, and neither they nor the methods' agreement should be read as a forecast of whether or where a film grows. Each surface is one small, ideal patch, which is taken to stay as it is. A rate is that of the most reactive site that was found, however scarce, so a face with few such sites can seem as reactive as one with many. Steps, grain boundaries, dirt, later reactions, the precursor's decomposition in the gas and the growth of nuclei are left out, so a ratio of first steps' rates isn't a film's selectivity. This method's transition states missed our check against measurements: r²SCAN+rVV10 put 18 of 19, mostly of small molecules on silicon and metals, lower against the gas than experiments do, and was off by 0.38 eV on average (76% of their mean size, or 3.7 decades in a rate at 250 °C), and rev-vdW-DF2 by 0.30 eV (59%). A second check judged r²SCAN+rVV10's mean errors by pass marks that we fixed beforehand. Its measurements are mostly of small molecules, and its desorptions mostly of weakly bound ones, near 200 K. The 55 free-energy barriers to desorption from metals were 22% off, mostly too high, which passes, but is no better than guessing one value for all (rev-vdW-DF2 was 30% off, mostly too low, and misses). Without Au and Ag r²SCAN+rVV10's error is 32%, which would miss. The 31 on bare oxides and graphite were 18% off, which passes (rev-vdW-DF2 was 29% off, and misses). The 20 prefactors of desorption were 1.5 decades off, mostly too high, which only just passes, but is no better than guessing one value for all. The 16 free-energy barriers to a first reaction on metals were 26% off, mostly too low, which misses (rev-vdW-DF2 was 26% off, mostly too low, and misses). The 14 free-energy barriers to a layer's decomposition on metals were 51% off, mostly too high, which misses, and is no better than guessing one value for all (rev-vdW-DF2 was 50% off, and misses). The worst was four times too high, in a perfect layer that left its fragments no free site, and 3 more layers gave no value. The 10 chances that a precursor reacts at a collision were 4.2 decades off, too high in 8, which misses, and is no better than guessing one value for all (rev-vdW-DF2 was 4.0 decades off, too high in 8, and misses). About half of those references are our estimates from the dose that saturates a face, whereas the calculation is for its best site. The 12 chances that H₂ or CH₄ reacts at a collision with a metal were 1.6 decades off, too high in 12, which passes (rev-vdW-DF2 was 1.0 decades off, too high in 10, and passes). The 43 full layers' densities were 27% off, which misses. On metals the outcome was right for 42 of 43 molecules that react on heating, and 18 of 27 that leave whole, which misses. Another 5 of its slowest cases hadn't ended. No rate was checked for a precursor of Mo, Ru or Hf, on a native oxide, or for any precursor on a layer. The Si₃N₄ slab isn't in its lowest form. The values here count from the slab as it was prepared, unless they say otherwise.", "definitions": "Energies are electronic ones, in eV, with no zero-point term. A binding energy, a top and a reaction energy count from the surface and the molecule apart, and are negative where they lie lower. A reaction's top is its highest saddle, or what stands in for one, and its products may lie higher still. Its barrier is that top above the whole molecule's bound state, as it's given. No barrier was searched between that state and the gas or a path's start, so the desorption barrier is taken as the binding's size. A reaction's values are those of the site where its path was followed, and its product may lie lower at another. A table of the fastest reaction's rates takes each method's own fastest at each temperature. But on a layer each reaction's way in from the gas was followed too, and gives the top where it's the harder step. A layer's loss counts from the intact layer, with any co-reactant apart. It's that of one of the better-held molecules, so a weaker one may go sooner, and the last ones later. A method that has no value for it is given r²SCAN+rVV10's in the fates. Those and the uptakes are a freshly dosed layer's, before any co-reactant. A star marks what is bound to the surface, and ·H a molecule or ligand that has taken up a hydrogen.", "rates": {"about": "Rates are by transition-state theory, from each named method's energies on r²SCAN+rVV10's structures, with a value for each temperature. The spread is the range of the methods' logarithms. rev-vdW-DF2 and optB88-vdW are close kin, so their agreement shows little. Gases are ideal, with their translation, rigid rotation, symmetry number and spin. Calculated vibrations are r²SCAN+rVV10's harmonic ones, of the whole molecule and of the surface's light atoms that it engages. A small imaginary one counts as real, and any under 50 cm⁻¹ is raised to that. Vibrations from the clean face are r²SCAN+rVV10's harmonic ones for the same sort of state without the inhibitor, so they leave out any entropy that crowding takes. Estimated vibrations come from a rule of ours, which turns a gas's rigid motions into soft vibrations and is fitted to calculated ones, so their prefactors are only typical ones. On 919 calculated states, most of them outside that fit, it misses the free energy's thermal part by 12% on average (about 13-fold in a rate at 280 °C), and by far more with bulky ligands, so it's shifted to match a like calculated state where there is one. Every site is taken to cover 0.2 nm², to match the calculated one, to ignore its neighbours and to trap each molecule that strikes it while it's empty. Desorption follows from that by detailed balance. “At once” marks a constant over kT/h, about 10¹³ s⁻¹, where this theory fails and no spread is given. A reaction's rate is how fast an unreacted site is converted for good, if that were its only reaction. A product can fall back until its by-product leaves, or until a further step uses it up, which is assumed to take a second. Only the time that a site spends unreacted is counted, so a rate can exceed that step's. A reaction with no barrier, whose product lies below the bound molecule, is taken straight from the gas, with no wait as that molecule, so its rate is an upper limit. A layer's group that leaves as a molecule counts as lost only once it's in the gas. An H atom that splits off an arriving molecule on a metal is assumed not to return. The rate includes the wait for a molecule, so it can't exceed the collisions, and methods that all reach that limit may still differ on the barrier. Tunnelling, other conformers and a weakly bound molecule's free gliding are left out, so the spread isn't the whole error. These are single steps on an ideal face, and not rates of growth.", "celsius": [150, 250, 350], "pressures_Pa": {"precursor": 10, "inhibitor": 100, "co-reactant": 100}}, "surfaces": {"W(110)": {"is": "bare W(110)", "work_function_eV": {"r²SCAN+rVV10": 4.99}}, "Si₃N₄": {"is": "amorphous Si₃N₄ with 4.3 NH₂ and 4.3 NH per nm²", "note": "This is one patch of 1.2 nm² of one glass, whose sites differ from each other and from other patches'. Its top has tetrahedra that share an edge, which may be unusually reactive.", "slab's_band_edges_from_the_vacuum_eV": {"r²SCAN+rVV10": {"highest_filled": -4.53, "lowest_empty": -0.76}, "HSE06-D3(BJ)": {"highest_filled": -5.15, "lowest_empty": -0.75}}}}, "precursor_on_the_clean_surfaces": {"W(110)": {"cell": "1.13 nm², 64 atoms before the gas, 3×3 k-points and 510 eV", "whole_molecule": {"held_by": "3 bonds between its Si and the face's W and 3 bonds between its H and the face's W", "shortest_distances_Å": {"its Si to the face's W": 2.49, "its H to the face's W": 1.8}, "its_most_stretched_bond": "Si–H, by 18%", "bader_charge_of_the_bound_molecule_e": -0.64, "binding_energy_eV": {"r²SCAN+rVV10": -3.71, "rev-vdW-DF2": -3.17, "optB88-vdW": -3.0, "spread": "0.71 eV (19%)"}, "vibrations": "calculated", "desorption": {"log10_prefactor_per_second_at_250_C": 19.0, "log10_rate_constant_per_second": {"r²SCAN+rVV10": [-24.8, -16.4, -10.8], "rev-vdW-DF2": [-18.4, -11.2, -6.4], "optB88-vdW": [-16.5, -9.7, -5.1], "spread": [8.3, 6.7, 5.7]}}}, "fastest_reaction_by_r²SCAN+rVV10_at_250_C": {"equation": "SiH₃(NiPr₂) → SiH₂(NiPr₂)* + H*", "doubts": ["Some of these results are doubtful; see the notes after them."], "sort": "scission of its Si–H bond", "bader_charge_of_the_gas's_atoms_at_its_end_e": -0.89, "vibrations": "calculated", "notes_on_the_results": {"doubts": ["No barrier was found on the path to its product, so its rate is an upper limit."]}}, "log10_rate_of_the_fastest_reaction_per_site_per_second": {"r²SCAN+rVV10": [4.3, 4.3, 4.3], "rev-vdW-DF2": [4.3, 4.3, 4.3], "optB88-vdW": [4.3, 4.3, 4.3], "spread": [0.0, 0.0, 0.0]}, "other_reactions": [{"equation": "SiH₃(NiPr₂) → SiH₃* + NiPr₂*", "doubts": ["Some of these results are doubtful; see the notes after them."], "r²SCAN+rVV10": {"top_eV": -3.14}, "notes_on_the_results": {"doubts": ["At 250 °C its product mostly falls back.", "Its reaction energy is that of a lower form of the product, to which no way was calculated."]}}]}, "Si₃N₄": {"cell": "1.16 nm², 105 atoms before the gas, 1×1 k-points and 510 eV", "whole_molecule": {"held_by": "no bond or hydrogen bond, going by distances", "shortest_distances_Å": {"its Si to the face's H": 2.71}, "bader_charge_of_the_bound_molecule_e": -0.01, "binding_energy_eV": {"r²SCAN+rVV10": -0.68, "rev-vdW-DF2": -0.59, "optB88-vdW": -0.82, "HSE06-D3(BJ)": -0.81, "ωB97M-V": -0.78, "spread": "0.23 eV (34%)"}, "vibrations": "calculated", "desorption": {"log10_prefactor_per_second_at_250_C": 17.8, "log10_rate_constant_per_second": {"r²SCAN+rVV10": [11.0, 12.3, "at once"], "rev-vdW-DF2": [12.0, "at once", "at once"], "optB88-vdW": [9.4, 11.0, 12.1], "HSE06-D3(BJ)": [9.4, 11.0, 12.1], "ωB97M-V": [9.8, 11.3, 12.3], "spread": [2.6, null, null]}}}, "fastest_reaction_by_r²SCAN+rVV10_at_250_C": {"equation": "N–H* + SiH₃(NiPr₂) → N–SiH₃* + HNiPr₂", "doubts": ["Some of these results are doubtful; see the notes after them."], "sort": "exchange of its NiPr₂ with the face's N–H", "lengths_at_its_top_Å": {"N–H, parting": 1.18, "H–N, forming": 1.44, "Si–N, forming": 1.86}, "barrier_eV": {"r²SCAN+rVV10": 1.21, "rev-vdW-DF2": 1.17, "optB88-vdW": 1.24, "HSE06-D3(BJ)": 1.19, "ωB97M-V": 1.35, "spread": "0.18 eV (15%)"}, "top_eV": {"r²SCAN+rVV10": 0.53, "rev-vdW-DF2": 0.58, "optB88-vdW": 0.42, "HSE06-D3(BJ)": 0.37, "ωB97M-V": 0.57, "spread": "0.21 eV (40%)"}, "reaction_energy_with_the_by_product_in_the_gas_eV": {"r²SCAN+rVV10": -0.5, "rev-vdW-DF2": -0.48, "optB88-vdW": -0.51, "HSE06-D3(BJ)": -0.6, "ωB97M-V": -0.51, "spread": "0.12 eV (24%)"}, "desorption_barrier_of_the_by_product_eV": {"r²SCAN+rVV10": 0.41, "rev-vdW-DF2": 0.34, "optB88-vdW": 0.54, "HSE06-D3(BJ)": 0.47, "ωB97M-V": 0.48, "spread": "0.20 eV (49%)"}, "vibrations": "calculated", "log10_prefactor_per_second_at_250_C": 11.4, "notes_on_the_results": {"doubts": ["Another proposed path, which might be lower, came to nothing in DFT."]}}, "log10_rate_of_the_fastest_reaction_per_site_per_second": {"r²SCAN+rVV10": [-8.3, -7.1, -6.3], "rev-vdW-DF2": [-8.9, -7.7, -6.8], "optB88-vdW": [-7.0, -6.1, -5.5], "HSE06-D3(BJ)": [-6.5, -5.7, -5.1], "ωB97M-V": [-8.9, -7.6, -6.7], "spread": [2.4, 2.0, 1.7]}, "other_reactions": [{"equation": "N–H* + SiH₃(NiPr₂) → N–SiH₂(NiPr₂)* + H₂", "doubts": ["Some of these results are doubtful; see the notes after them."], "r²SCAN+rVV10": {"top_eV": 0.64, "reaction_energy_with_the_by_product_in_the_gas_eV": -0.91, "the_same_with_the_product_settled_to_a_lower_form_which_the_rates_do_not_use_eV": -1.09}, "notes_on_the_results": {"doubts": ["Another proposed path, which might be lower, came to nothing in DFT."]}}]}}, "inhibitor_on_the_clean_surfaces": {"W(110)": {"cell": "1.13 nm², 64 atoms before the gas, 3×3 k-points and 510 eV", "whole_molecule": {"held_by": "10 bonds between its C and the face's W and 1 bond between its N and the face's W", "shortest_distances_Å": {"its C to the face's W": 2.19, "its N to the face's W": 2.28}, "its_most_stretched_bond": "C–C, by 6%", "bader_charge_of_the_bound_molecule_e": -1.12, "binding_energy_eV": {"r²SCAN+rVV10": -3.68, "rev-vdW-DF2": -3.2, "optB88-vdW": -2.91, "spread": "0.77 eV (21%)"}, "vibrations": "calculated", "desorption": {"log10_prefactor_per_second_at_250_C": 19.5, "log10_rate_constant_per_second": {"r²SCAN+rVV10": [-24.6, -16.1, -10.4], "rev-vdW-DF2": [-18.8, -11.5, -6.5], "optB88-vdW": [-15.3, -8.7, -4.2], "spread": [9.3, 7.4, 6.2]}}}, "fastest_reaction_by_r²SCAN+rVV10_at_250_C": {"equation": "aniline → NHPh* + H*, by N–H scission", "doubts": ["Some of these results are doubtful; see the notes after them."], "sort": "scission of its N–H bond", "lengths_at_its_top_Å": {"N–H, parting": 1.38}, "bader_charge_of_the_gas's_atoms_at_its_end_e": -1.82, "barrier_eV": {"r²SCAN+rVV10": 0.92, "rev-vdW-DF2": 0.89, "optB88-vdW": 0.91, "spread": "0.03 eV (3%)"}, "top_eV": {"r²SCAN+rVV10": -2.77, "rev-vdW-DF2": -2.31, "optB88-vdW": -2.0, "spread": "0.77 eV (28%)"}, "vibrations": "calculated", "log10_prefactor_per_second_at_250_C": 13.5, "notes_on_the_results": {"doubts": ["By r²SCAN+rVV10 at 250 °C its H could return within a second, so its rate holds only if that H is carried off.", "Its reaction energy is that of a lower form of the product, to which no way was calculated."]}}, "log10_rate_of_the_fastest_reaction_per_site_per_second": {"r²SCAN+rVV10": [4.4, 5.3, 5.3], "rev-vdW-DF2": [4.8, 5.3, 5.3], "optB88-vdW": [4.5, 5.3, 5.3], "spread": [0.4, 0.0, 0.0]}, "other_reactions": [{"equation": "aniline → C₆H₆N* + H*, by C–H scission", "r²SCAN+rVV10": {"top_eV": -2.75}}]}, "Si₃N₄": {"cell": "1.16 nm², 105 atoms before the gas, 1×1 k-points and 510 eV", "whole_molecule": {"held_by": "1 hydrogen bond between its H and the face's N", "shortest_distances_Å": {"its H to the face's N": 2.11}, "bader_charge_of_the_bound_molecule_e": -0.02, "binding_energy_eV": {"r²SCAN+rVV10": -0.89, "rev-vdW-DF2": -0.82, "optB88-vdW": -0.97, "HSE06-D3(BJ)": -0.98, "ωB97M-V": -0.91, "spread": "0.16 eV (18%)"}, "vibrations": "calculated", "desorption": {"log10_prefactor_per_second_at_250_C": 17.1, "log10_rate_constant_per_second": {"r²SCAN+rVV10": [7.8, 9.6, 10.8], "rev-vdW-DF2": [8.7, 10.3, 11.4], "optB88-vdW": [6.8, 8.8, 10.1], "HSE06-D3(BJ)": [6.8, 8.8, 10.1], "ωB97M-V": [7.6, 9.4, 10.7], "spread": [1.5, 1.3]}}}, "fastest_reaction_by_r²SCAN+rVV10_at_250_C": {"equation": "aniline → NHPh* + H*, by N–H scission, opening one of the face's Si–N bonds", "sort": "scission of its N–H bond", "lengths_at_its_top_Å": {"N–H, parting": 1.36, "N–Si, parting": 1.89, "H–N, forming": 1.26, "N–Si, forming": 2.05}, "bader_charge_of_the_gas's_atoms_at_its_end_e": -0.46, "barrier_eV": {"r²SCAN+rVV10": 1.58, "rev-vdW-DF2": 1.53, "optB88-vdW": 1.59, "HSE06-D3(BJ)": 1.59, "ωB97M-V": 1.71, "spread": "0.18 eV (11%)"}, "top_eV": {"r²SCAN+rVV10": 0.69, "rev-vdW-DF2": 0.71, "optB88-vdW": 0.62, "HSE06-D3(BJ)": 0.61, "ωB97M-V": 0.8, "spread": "0.19 eV (28%)"}, "vibrations": "calculated", "log10_prefactor_per_second_at_250_C": 11.9}, "log10_rate_of_the_fastest_reaction_per_site_per_second": {"r²SCAN+rVV10": [-8.0, -6.9, -7.6], "rev-vdW-DF2": [-8.3, -7.6, -8.0], "optB88-vdW": [-7.1, -6.1, -6.9], "HSE06-D3(BJ)": [-7.1, -6.0, -6.8], "ωB97M-V": [-9.3, -7.6, -7.5], "spread": [2.2, 1.6, 1.2]}, "other_reactions": [{"equation": "NH₂* + aniline → NHPh* + NH₃", "r²SCAN+rVV10": {"top_eV": 0.96, "reaction_energy_with_the_by_product_in_the_gas_eV": -0.27}}]}}, "inhibitor_layers": {"W(110)": {"form": "a layer of C₆H₆N from aniline, held by N–W and C–W bonds (aniline → C₆H₆N* + ½ H₂)", "molecules_in_the_cell": 4, "molecules_per_nm2": 2.7, "height_Å": 3.5, "bonds_to_the_face": {"N–W": {"for_each_molecule": 2.0, "mean_Å": 2.21}, "C–W": {"for_each_molecule": 6.0, "mean_Å": 2.4}}, "share_of_the_face_hidden_from_above": 0.9, "widest_opening_with_one_missing_Å": 4.2, "energy_of_adding_the_first_eV": {"r²SCAN+rVV10": -3.16, "rev-vdW-DF2": -2.84, "optB88-vdW": -2.62, "spread": "0.54 eV (17%)"}, "loss_by_H₂O": {"equation": "C₆H₆N* + H₂O → aniline + OH*", "doubts": ["Some of these results are doubtful; see the notes after them."], "note": "In r²SCAN+rVV10 its top is crossed far faster than this, and the rate is set by the escape of what leaves.", "vibrations": "calculated", "notes_on_the_results": {"doubts": ["The layer is crowded, in that its weakest molecule gains 1.6 eV less than a lone one in r²SCAN+rVV10. Any one molecule's loss can relieve that, so a fast loss may only thin the layer."]}}}, "Si₃N₄": {"no_layer": "No layer was built, since by r²SCAN+rVV10 the whole molecule leaves within a second even at 100 °C, and no reaction that was found would leave a lasting product within an hour at 1 kPa and up to 400 °C."}}, "precursor_on_a_full_layer": {"W(110)": {"cell": "1.48 nm², with 136 atoms in the slab and its layer, 2×2 k-points and a cutoff of 510 eV", "doubts": ["Some of these results are doubtful; see the notes after them."], "whole_molecule": {"held_by": "bonding of its Si to the face's W, bonding of its H to the face's W and dihydrogen bonding of its H to an inhibitor's H", "shortest_distances_Å": {"its H to the face's W": 1.82, "its Si to the face's W": 2.56}, "height_of_its_Si_above_the_undisturbed_layer's_highest_heavy_atom_Å": -2.6, "bader_charge_of_the_bound_molecule_e": -0.55, "binding_energy_eV": {"r²SCAN+rVV10": -1.81, "rev-vdW-DF2": -1.5, "optB88-vdW": -1.53, "spread": "0.31 eV (17%)"}, "vibrations": "estimated", "desorption": {"log10_prefactor_per_second_at_250_C": 18.7, "log10_rate_constant_per_second": {"r²SCAN+rVV10": [-2.4, 1.7, 4.4], "rev-vdW-DF2": [1.3, 4.7, 6.9], "optB88-vdW": [0.9, 4.4, 6.7], "spread": [3.7, 3.0, 2.5]}}}, "fastest_reaction_by_r²SCAN+rVV10_at_250_C": {"equation": "SiH₃(NiPr₂) → SiH₂(NiPr₂)* + H*", "doubts": ["Some of these results are doubtful; see the notes after them."], "sort": "scission of its Si–H bond", "lengths_at_its_top_Å": {"Si–H, parting": 1.74}, "barrier_eV": {"r²SCAN+rVV10": 0.13, "rev-vdW-DF2": 0.29, "optB88-vdW": 0.46, "spread": "0.33 eV (254%)"}, "vibrations": "from the clean face and estimated", "log10_prefactor_per_second_at_250_C": 13.1, "notes_on_the_results": {"doubts": ["By r²SCAN+rVV10 at 250 °C its H could return within a second, so its rate holds only if that H is carried off.", "Its saddle wasn't followed down to the reactants and the products.", "Its own way in had a hump, which isn't counted, since in the learned potential another pose gets to the face more easily. No path between the two was searched."]}}, "log10_rate_of_the_fastest_reaction_per_site_per_second": {"r²SCAN+rVV10": [4.3, 4.3, 4.3], "rev-vdW-DF2": [4.3, 4.3, 4.3], "optB88-vdW": [4.3, 4.3, 4.3], "spread": [0.0, 0.0, 0.0]}, "other_reactions": [{"doubts": ["Some of these results are doubtful; see the notes after them."], "notes_on_the_results": {"doubts": ["Its top is a constrained structure, and no saddle.", "At 250 °C its product mostly falls back.", "Its top is a structure with its bonds held at the far end of the learned potential's path, which was still rising there.", "The search moved inhibitors by up to 1.7 Å across the face, and the energies include that. No barrier to those moves was calculated, so the layer may block more than this shows.", "Other bonds changed too, or an inhibitor was pushed up, and the energies include that."]}}, {"equation": "[C₆H₅N]H* + SiH₃(NiPr₂) → [C₆H₅N]SiH₃* + HNiPr₂, where the inhibitor's group is in square brackets", "doubts": ["Some of these results are doubtful; see the notes after them."], "r²SCAN+rVV10": {"reaction_energy_with_the_by_product_in_the_gas_eV": -1.61}, "notes_on_the_results": {"doubts": ["Its saddle wasn't followed down to the reactants and the products.", "Other bonds changed too, or an inhibitor was pushed up, and the energies include that."]}}, {"equation": "SiH₃(NiPr₂) → its products* (Si–H parted)", "doubts": ["Some of these results are doubtful; see the notes after them."], "notes_on_the_results": {"doubts": ["No barrier was found.", "That nothing hinders its way from the gas is the learned potential's finding alone."]}}], "notes_on_the_results": {"doubts": ["The search moved inhibitors by up to 1.6 Å across the face, and the energies include that. No barrier to those moves was calculated, so the layer may block more than this shows."]}}}, "precursor_on_a_layer_with_one_molecule_missing": {"W(110)": {"cell": "1.48 nm², with 123 atoms in the slab and its layer, 2×2 k-points and a cutoff of 510 eV", "not_searched": ["No further reaction was searched, since in the learned potential the precursor reacts freely with the face itself."], "whole_molecule": {"held_by": "bonding of its Si to the face's W and bonding of its H to the face's W", "shortest_distances_Å": {"its Si to the face's W": 2.48}, "height_of_its_Si_above_the_undisturbed_layer's_highest_heavy_atom_Å": -0.5, "bader_charge_of_the_bound_molecule_e": -0.83, "binding_energy_eV": {"r²SCAN+rVV10": -3.86, "rev-vdW-DF2": -3.33, "optB88-vdW": -3.24, "spread": "0.62 eV (16%)"}, "vibrations": "estimated", "desorption": {"log10_prefactor_per_second_at_250_C": 18.7, "log10_rate_constant_per_second": {"r²SCAN+rVV10": [-27.4, -18.5, -12.6], "rev-vdW-DF2": [-21.1, -13.5, -8.3], "optB88-vdW": [-19.9, -12.5, -7.5], "spread": [7.5, 6.0, 5.1]}}}, "fastest_reaction_by_r²SCAN+rVV10_at_250_C": {"equation": "SiH₃(NiPr₂) → its products* (Si–H parted)", "doubts": ["Some of these results are doubtful; see the notes after them."], "sort": "the reaction of a pose as DFT relaxed it", "reaction_energy_eV": {"r²SCAN+rVV10": -3.89, "rev-vdW-DF2": -3.38, "optB88-vdW": -3.25, "spread": "0.64 eV (16%)"}, "vibrations": "estimated", "notes_on_the_results": {"doubts": ["No barrier was found on the path to its product, so its rate is an upper limit.", "That nothing hinders its way from the gas is the learned potential's finding alone."]}}, "log10_rate_of_the_fastest_reaction_per_site_per_second": {"r²SCAN+rVV10": [4.3, 4.3, 4.3], "rev-vdW-DF2": [4.3, 4.3, 4.3], "optB88-vdW": [4.3, 4.3, 4.3], "spread": [0.0, 0.0, 0.0]}, "other_reactions": [{"equation": "SiH₃(NiPr₂) → SiH₂(NiPr₂)* + H*", "r²SCAN+rVV10": {"top_eV": -3.69, "reaction_energy_eV": -3.81}}]}}, "comparison": {"about": "These are calculated steps on ideal slabs, and no forecast of whether or where a film grows, even where the methods agree. A rule that we built on such steps called 22 of 50 published cases of selective deposition rightly (44%), where always saying “no selectivity” gets 25. What follows comes from the same states as the rates above. The precursor's uptake is how often an empty site gains it for at least a second. Where the bound molecule stays that long, every collision is assumed to count, less any that a calculated saddle before that state turns back. Otherwise it's the collisions times the chance of its likeliest reaction that leaves its central atom there. It has a range where a product can fall back or carry that atom off, or where the whole molecule, if it ignored its neighbours, would fill most sites but leaves within a second, as the further step that uses that state up takes a second or no time. Where r²SCAN+rVV10 has a by-product leave within that second, its calculated exit is the further step, and gives no range. By our own criterion the inhibitor stays where a lone molecule takes the layer's form within 100 s at 100 Pa, and then can't return to the gas within a second. A form that loses an H to a metal, or an acidic one to a bare metallic nitride's N or a metal's adsorbed O (whose hop to the metal is assumed), stays instead unless it's over 0.2 eV uphill in free energy, with that H adsorbed or gone as H₂ at 0.1 Pa, and always where we lack the H's energy. The layer is then taken to be complete, unless heat removes one of its molecules, or takes one over the top of a scission on a metal (other than a β hydrogen's), within a second, which may only thin it, and the precursor then has no rate. Nor has it where a form that wouldn't last crosses such a top, or loses one of two fragments other than H, sooner than it returns to the gas. Otherwise, where no form stays the surface is taken to be clean, though a few molecules may still break there, and where only another form does, whose layer wasn't calculated, the precursor has no rate. A layer is full by our own cut-off on what a further molecule gains, and a missing molecule's site is as it was before the inhibitor came. Further bonds, cross-links and reactions of a molecule's leftover ligands are left out, and only a few sorts of loss were searched. A form that has given off a by-product is assumed not to return, though on a hydroxylated oxide it might, by taking a neighbouring OH's proton.", "the_inhibitor's_fate": {"W(110)": {"note": "These leave out its decomposition, which has no calculated rate.", "r²SCAN+rVV10": ["stays unless it decomposes", "stays unless it decomposes", "stays unless it decomposes"], "rev-vdW-DF2": ["stays unless it decomposes", "stays unless it decomposes", "stays unless it decomposes"], "optB88-vdW": ["stays unless it decomposes", "stays unless it decomposes", "stays unless it decomposes"]}, "Si₃N₄": {"r²SCAN+rVV10": ["reacts too slowly to stay", "reacts too slowly to stay", "reacts too slowly to stay"], "rev-vdW-DF2": ["reacts too slowly to stay", "reacts too slowly to stay", "reacts too slowly to stay"], "optB88-vdW": ["reacts too slowly to stay", "reacts too slowly to stay", "reacts too slowly to stay"], "HSE06-D3(BJ)": ["reacts too slowly to stay", "reacts too slowly to stay", "reacts too slowly to stay"], "ωB97M-V": ["reacts too slowly to stay", "reacts too slowly to stay", "reacts too slowly to stay"]}}, "log10_of_the_precursor's_uptake_on_W(110)_over_that_on_Si₃N₄": {"without the inhibitor": {"r²SCAN+rVV10": [12.6, 11.4, 10.6], "rev-vdW-DF2": [13.3, 12.0, 11.1], "optB88-vdW": [11.4, 10.4, 9.8], "spread": [1.6, 1.3]}}, "at_250_C": {"the inhibitor": "By r²SCAN+rVV10, on W(110) the inhibitor stays unless it decomposes, and on Si₃N₄ it reacts too slowly to stay. On W(110) no rate is given for the layer's loss by heat.", "without the inhibitor": "By r²SCAN+rVV10, on W(110) the precursor binds by 3.7 eV and stays, and is assumed to be taken up at every collision, which is an upper limit, as any barrier on its way in is left out. On Si₃N₄ the precursor is taken up by reacting (N–H* + SiH₃(NiPr₂) → N–SiH₃* + HNiPr₂), at about 10^-7 s⁻¹. On Si₃N₄ that reaction may have an easier way than the one that is given, so the rate may be too low. Its calculated uptake is at least tenfold faster on W(110) by all 3 methods."}}, "run_times": {"about": "Measured hours of all the calculations that this pair draws on, most of which other records share. A card is a GPU.", "programs": ["dft", "dft", "PET-MAD-S 1.6.0", "simple-dftd3 1.7"], "r²SCAN+rVV10": {"core_hours": 1039.28}, "rev-vdW-DF2": {"core_hours": 149.67}, "optB88-vdW": {"core_hours": 136.3}, "HSE06-D3(BJ)": {"core_hours": 12.35, "card_hours": 0.05}, "ωB97M-V": {"core_hours": 49.87, "card_hours": 0.08}, "searches, and other runs": {"core_hours": 441.17, "card_hours": 0.27}}}